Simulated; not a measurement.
{"formula": "Tc5Si3", "space_group": "I4/mcm", "property": "relaxed structure and formation energy", "method": {"name": "r²SCAN", "program": "dft", "known_error": "On alloys and other crystals with few anions or none in our tests, it missed measured formation enthalpies by 0.05 eV per atom and volumes by 1.5% on average. Its competing phases and elements may have used one too. Put on one zero, their energies agreed within 0.13 meV per atom in nine of ten, but about one magnetic run in fifty ended in another state."}, "notes": ["A learned potential took the relaxation's first steps, and DFT finished it. No distortion of lower symmetry was looked for, except any that an order of spins or orbitals brings, so the crystal may be unstable against one.", "The hull is built from a list of measured and predicted phases of these elements, in the same method. Most of those were relaxed by a learned potential and then loosely by DFT, which in a few left the potential's cell as it was.", "In our tests the cohesive energies of 22 transition metals missed by 0.4 eV per atom on average, and a compound carries its elements' errors in proportion.", "The density takes Tc's mass number as 98.", "The states at the Fermi level are averaged over about 0.1 eV.", "A label such as Tc1 counts that element's sites, in the structure's order.", "The formation energy is relative to hcp Tc and diamond Si.", "Technetium has no stable isotope, so this crystal is radioactive."], "structure": {"cell": {"a": 9.396, "c": 4.813}, "sites": [["Tc", "4b", 0, 0.5, 0.25], ["Tc", "16k", 0.0751, 0.2222, 0], ["Si", "4a", 0, 0, 0.25], ["Si", "8h", 0.1701, 0.6701, 0]], "relaxed_in": "r²SCAN", "before_relaxation": {"source": "a calculated one from the Open Quantum Materials Database", "space_group": "I4/mcm", "cell": {"a": 9.452, "c": 4.865}, "sites": [["Tc", "4b", 0, 0.5, 0.25], ["Tc", "16k", 0.0749, 0.2223, 0], ["Si", "4a", 0, 0, 0.25], ["Si", "8h", 0.1699, 0.6699, 0]]}}, "values": {"formation_energy_eV_per_atom": -0.428, "energy_above_hull_meV_per_atom": 24, "cohesive_energy_eV_per_atom": 6.09, "band_gap_eV": 0.0, "states_at_fermi_level_per_eV_per_atom": 0.82, "unenhanced_sommerfeld_coefficient_mJ_per_K2_per_mol_of_atoms": 1.93, "density_g_per_cm3": 8.97, "volume_Å3_per_atom": 13.28, "magnetic_order": "none", "dimensions_of_bonding": 3, "is_polar": false, "nearest_neighbours_Å": {"Si–Si": 2.41, "Tc–Tc": 2.41, "Tc–Si": 2.44}, "neighbours": {"Tc1": "10 Tc (2 at 2.41 and 8 at 2.96 Å) and 4 Si at 2.56 Å", "Tc2": "6 Si at 2.44 to 2.76 Å and 9 Tc at 2.69 to 3.12 Å", "Si1": "2 Si at 2.41 Å and 8 Tc at 2.51 Å", "Si2": "10 Tc at 2.44 to 2.76 Å"}, "lowest_mixture_of_other_formulas": [{"formula": "Tc2Si", "space_group": "I4/mmm", "share_of_atoms": 0.75, "formation_energy_eV_per_atom": -0.428, "structure_is_from": "OQMD"}, {"formula": "TcSi", "space_group": "P2_13", "share_of_atoms": 0.25, "formation_energy_eV_per_atom": -0.523, "structure_is_from": "the Materials Project"}], "energy_above_that_mixture_meV_per_atom": 24}, "measured": ["Measured on Tc5Si3 (phase not stated): density 8.968 g/cm³ (X-ray)."], "notes_on_the_results": {"notes": ["Another structure of this formula, one built by analogy with a form of Mn₅Si₃, in space group P6_3/mcm, lies 12 meV per atom above the crystal.", "The relaxed crystal is itself among the listed phases, one from OQMD.", "No lower state came from starting with parallel or opposed spins. The first, coarse run had moments, which died in the relaxation."]}, "run_times": {"relaxation_and_ground_state": ["r²SCAN single point, 12 runs: from 6 s (16 atoms, 160 k-points, light settings) to 2.3 min (32 atoms, 80 k-points, spin-polarised, light settings) on 4 vCPUs, summing to 7.5 min.", "r²SCAN relaxation, 2 runs (16 atoms, 180 k-points, spin-polarised, 5 steps): 48 to 74 s each on 4 vCPUs.", "r²SCAN single point with band energies (16 atoms, 256 k-points, bands at 129 k-points): 48 s on 4 vCPUs (Intel Xeon 6975P-C).", "Together these used 41 vCPU-minutes."]}}